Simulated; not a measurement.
{"formula": "C2H8Br3CuNO", "space_group": "P-1", "property": "band gap", "method": {"name": "HSE06, without phonons or spin–orbit coupling", "program": "dft", "known_error": "In our tests on nine magnetic oxides of copper, HSE06's gap was always wider than the measured one, by 1.4 eV on average."}, "notes": ["Whether the gap is direct is judged in the zone of the magnetic cell, which is twice as large as the crystal's primitive cell and folds its bands.", "The remaining notes are on the crystal's structure and ground state.", "r²SCAN binds monovalent Cu in halides too weakly against divalent Cu and the metal, by 0.3 to 0.5 eV for each Cu atom in our tests against measurement. So it makes the real CuCl, CuBr and CuI unstable, and halides with less Cu too stable.", "r²SCAN+rVV10 can choose the wrong magnetic order, or give one to a crystal that really has none."], "values": {"band_gap_eV": 2.24, "gap_type": "indirect, but nearly direct", "least_direct_gap_eV": 2.25, "sizes_of_the_largest_moments_within_atomic_spheres_μB": {"Cu": 0.58}}, "structure": {"cell": {"a": 6.387, "b": 8.044, "c": 8.728, "alpha": 67.7, "beta": 79.31, "gamma": 78.27}, "sites": [["N", "2i", 0.2257, 0.2517, 0.4934], ["H", "2i", 0.0557, 0.3572, 0.2072], ["H", "2i", 0.1072, 0.3211, 0.5538], ["H", "2i", 0.1337, 0.3703, 0.7833], ["H", "2i", 0.1648, 0.1483, 0.4828], ["H", "2i", 0.2086, 0.5367, 0.0912], ["H", "2i", 0.3487, 0.1929, 0.5674], ["H", "2i", 0.3808, 0.4761, 0.3472], ["H", "2i", 0.4383, 0.2926, 0.2724], ["Cu", "2i", 0.239, 0.9283, 0.1096], ["C", "2i", 0.1361, 0.4609, 0.216], ["C", "2i", 0.3117, 0.3739, 0.3271], ["O", "2i", 0.0144, 0.4202, 0.7158], ["Br", "2i", 0.1282, 0.9114, 0.8604], ["Br", "2i", 0.2789, 0.874, 0.3949], ["Br", "2i", 0.4185, 0.2493, 0.9419]], "relaxed_in": "r²SCAN+rVV10", "starting_structure": "a calculated one from the Materials Project"}, "ground_state": {"method": "r²SCAN+rVV10", "program": "dft", "energy_above_hull_meV_per_atom": 91, "band_gap_eV": 0.94, "magnetic_order": "antiferromagnetic"}, "run_times": {"this_property": ["HSE06 single point with band energies (64 atoms, 12 k-points, bands at 7 k-points, spin-polarised): 2.1 min on 32 vCPUs (AMD EPYC)."]}}